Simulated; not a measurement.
{"formula": "Yb2Ru2O7", "space_group": "Fd-3m", "property": "Bader charges", "method": {"name": "r²SCAN, with Bader's analysis of the density", "program": "our DFT code", "known_error": "In our tests on over 100 crystals, our DFT code's and VASP's mean charges of an element differed by 0.01 e in the median, and by about 0.3 e at most, in perchlorates, where our DFT code's match a calculation with all the electrons."}, "notes": ["Sites are numbered by element in the order of the structure's list, and are given only where an element's atoms differ by 0.05 e or more.", "A Bader charge is not an oxidation state: in a salt it's usually smaller, and in an alloy it also counts how the atoms share the space.", "Our own script averages the atoms' charges, and gives any maximum of the density on a bond between two like atoms of a non-metal or metalloid to those atoms.", "The values leave out spin–orbit coupling.", "The remaining notes are on the crystal's structure and ground state.", "r²SCAN binds trivalent Yb too weakly, by about 0.6 eV for each Yb atom beyond its usual error, and divalent YbCl₂ by 0.4, in our tests against measurement. It also puts Yb's filled 4f levels too high, which narrows the gap of a compound of divalent Yb or closes it.", "The magnetic orders were compared without spin–orbit coupling, which is strong on Ru, and can change which is lowest.", "r²SCAN can give a metal moments that are too large, or that the real one lacks, and can choose the wrong order."], "caution": "Some of these results are doubtful; see the notes after them.", "structure": {"origin_choice": 2, "cell": {"a": 10.084}, "sites": [["Yb", "16c", 0, 0, 0], ["Ru", "16d", 0.5, 0.5, 0.5], ["O", "8a", 0.125, 0.125, 0.125], ["O", "48f", 0.4139, 0.125, 0.125]], "relaxed_in": "r²SCAN", "starting_structure": "a calculated one from the Materials Project"}, "values": {"mean_charges_e": null}, "ground_state": {"method": "r²SCAN", "program": "our DFT code", "energy_above_hull_meV_per_atom": 0, "magnetic_order": "antiferromagnetic", "kind_of_order_is_decided_in_this_method": false}, "notes_on_the_results": {"notes": ["A run for this analysis departs from the ground state's: the energy differs by over 25 meV per atom. So one of the two isn't converged, or they are in different states. For that reason its figures, which follow, don't count as the crystal's values.", "Bader charges, in e, as each element's mean: Yb +2.12, Ru +1.95 and O −1.16.", "Where an element's atoms differ, their charges by site are: O1 −1.42 and O2 −1.12.", "The atoms' regions have mean volumes, in Å³, of: Yb 12.1, Ru 10.8 and O 11.7.", "The remaining notes are on the crystal's structure and ground state.", "The magnetic order is undecided, since the lowest states are too close to rank with confidence.", "The magnetic order is in doubt, since the runs that ranked the orders may have filled the orbitals differently.", "In its magnetic order, a distortion shifts atoms by up to 0.02 Å, which is averaged out in the structure that is given.", "With an open 4f shell on Yb, the crystal may really have a gap: in our tests r²SCAN left none in NaYbS₂, to which HSE06 gave 2.2 eV."]}, "run_times": {"this_property": ["Our DFT code, r²SCAN single point with Bader charges (22 atoms, 7×7×7 k-mesh, spin-polarised): 22 min on 16 vCPUs (AMD EPYC)."]}}